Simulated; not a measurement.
{"formula": "SrMgAu2Sn", "space_group": "I-4m2", "property": "Bader charges", "method": {"name": "r²SCAN, with Bader's analysis of the density", "program": "our DFT code", "known_error": "In our tests on over 100 crystals, our DFT code's and VASP's mean charges of an element differed by 0.01 e in the median, and by about 0.3 e at most, in perchlorates, where our DFT code's match a calculation with all the electrons."}, "notes": ["A Bader charge is not an oxidation state: in a salt it's usually smaller, and in an alloy it also counts how the atoms share the space.", "Our own script averages the atoms' charges, and gives any maximum of the density on a bond between two like atoms of a non-metal or metalloid to those atoms.", "Electrons between the atoms, as in an electride, count as an atom's unless the density has a maximum there.", "The values leave out spin–orbit coupling."], "values": {"mean_charges_e": {"Sr": 1.45, "Mg": 1.53, "Au": -1.47, "Sn": -0.04}, "mean_basin_volumes_Å3": {"Sr": 20.1, "Mg": 7.1, "Au": 33.2, "Sn": 27.1}}, "structure": {"cell": {"a": 4.474, "c": 12.065}, "sites": [["Sr", "2a", 0, 0, 0], ["Mg", "2c", 0, 0.5, 0.25], ["Au", "4e", 0, 0, 0.3862], ["Sn", "2d", 0, 0.5, 0.75]], "relaxed_in": "r²SCAN", "starting_structure": "a calculated one from the Alexandria database"}, "ground_state": {"method": "r²SCAN", "program": "our DFT code", "energy_above_hull_meV_per_atom": 74, "magnetic_order": "none"}, "run_times": {"this_property": ["Our DFT code, r²SCAN single point with Bader charges (5 atoms, 864 k-points): 20 s on 4 vCPUs (AMD EPYC)."]}}